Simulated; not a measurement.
{"formula": "Rb4Fe2S5", "space_group": "P-1", "property": "electronic permittivity and Born charges", "method": {"name": "HSE06 perturbation theory, with the ions held, on the structure from r²SCAN+rVV10, in its magnetic order", "program": "dft", "known_error": "In our tests of HSE06 on 15 magnetic insulators, beside four in which it gave no value or didn't finish, the electronic permittivity was typically 6% from the measured one, and no crystal's mean error was much over 10%, except in two compounds of Eu, whose values were 20 and 51% too high."}, "notes": ["The indices and the reflectance, at normal incidence, hold well below the gap and above the vibrations, and the polarisability is by Clausius and Mossotti's relation. A single permittivity is a mean over directions, and the single index and the reflectance follow from the mean electronic permittivity. The principal indices are listed lowest first, and the birefringence is their spread.", "Tensors have x along a and y in the plane of a and b, and a Born tensor is that of the atom at its site's listed position, with a row for each direction of the field. An element's sites are numbered in the structure's order.", "The structure's stability wasn't tested in HSE06.", "The remaining notes are on the crystal's structure and ground state.", "Without a U, the gap in r²SCAN+rVV10 of a compound with moments on an open d shell can be several times too narrow.", "r²SCAN+rVV10 can choose the wrong magnetic order, or give one to a crystal that really has none."], "caution": "Some of these results are doubtful; see the notes after them.", "values": {"electronic_permittivity": 3.96, "refractive_index": 1.99, "principal_refractive_indices": [1.872, 1.923, 2.166], "birefringence": 0.294, "reflectance_below_the_gap": 0.11, "electronic_polarisability_Å3_per_formula_unit": 36.8, "electronic_permittivity_tensor": [[3.72, -0.27, -0.14], [-0.27, 4.07, 0.52], [-0.14, 0.52, 4.1]], "born_charges_e": [{"site": "Rb1", "mean": 1.34, "tensor": [[1.16, 0.01, 0.03], [0.04, 1.53, -0.01], [0.07, 0.03, 1.32]]}, {"site": "Rb2", "mean": 1.21, "tensor": [[1.3, 0.04, -0.06], [0.02, 0.96, -0.05], [-0.01, -0.17, 1.37]]}, {"site": "Rb3", "mean": 1.23, "tensor": [[1.37, 0.02, 0.14], [-0.01, 1.28, -0.17], [0.02, -0.04, 1.05]]}, {"site": "Rb4", "mean": 1.23, "tensor": [[1.11, 0.01, -0.21], [0.01, 1.35, 0.14], [-0.17, 0.1, 1.24]]}, {"site": "Fe1", "mean": 1.76, "tensor": [[1.26, -0.29, -0.4], [-0.35, 2.08, 0.85], [-0.47, 0.81, 1.95]]}, {"site": "Fe2", "mean": 1.88, "tensor": [[1.84, -0.56, 0.12], [-0.5, 1.69, 0.7], [0.17, 0.73, 2.11]]}, {"site": "S1", "mean": -1.54, "tensor": [[-1.0, -0.09, 0.5], [-0.21, -2.19, -0.04], [0.52, -0.3, -1.44]]}, {"site": "S2", "mean": -1.95, "tensor": [[-1.61, -0.1, -0.38], [-0.18, -1.59, -0.67], [-0.69, -0.57, -2.66]]}, {"site": "S3", "mean": -1.57, "tensor": [[-1.69, 0.44, -0.31], [0.48, -1.35, -0.64], [-0.22, -0.58, -1.68]]}, {"site": "S4", "mean": -1.67, "tensor": [[-1.23, -0.24, 0.71], [-0.16, -1.89, -0.11], [0.75, 0.12, -1.87]]}, {"site": "S5", "mean": -1.92, "tensor": [[-2.5, 0.78, -0.14], [0.86, -1.86, -0.01], [0.04, -0.14, -1.39]]}]}, "structure": {"cell": {"a": 7.27, "b": 8.558, "c": 10.34, "alpha": 77.73, "beta": 85.51, "gamma": 81}, "sites": [["Rb", "2i", 0.0492, 0.1101, 0.2538], ["Rb", "2i", 0.2188, 0.575, 0.3713], ["Rb", "2i", 0.4033, 0.7902, 0.9898], ["Rb", "2i", 0.4161, 0.8342, 0.5838], ["Fe", "2i", 0.0915, 0.4188, 0.9043], ["Fe", "2i", 0.2689, 0.2341, 0.7174], ["S", "2i", 0.0861, 0.1614, 0.9025], ["S", "2i", 0.1476, 0.1975, 0.5368], ["S", "2i", 0.2034, 0.4485, 0.0932], ["S", "2i", 0.2694, 0.5023, 0.7226], ["S", "2i", 0.4491, 0.909, 0.259]], "relaxed_in": "r²SCAN+rVV10", "starting_structure": "a calculated one from the Materials Project"}, "ground_state": {"method": "r²SCAN+rVV10", "program": "dft", "energy_above_hull_meV_per_atom": 0, "magnetic_order": "antiferromagnetic"}, "notes_on_the_results": {"notes": ["Where the gap without exact exchange is narrow or closed, as it is here, HSE06's electronic permittivity can be far off."]}, "run_times": {"this_property": ["HSE06 single point (22 atoms, 18 k-points, spin-polarised): 64 s on 16 vCPUs (AMD EPYC).", "HSE06 DFPT permittivity and Born charges with their ground state (22 atoms, 18 k-points, further k-points of its own for the field's response, spin-polarised): 22 min on 32 vCPUs (Intel Xeon).", "Together these used 12 vCPU-hours."]}}